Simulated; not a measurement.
{"material": "amorphous SiO₂/largely crystalline HfO₂ with an oxide layer of 75% La and 25% Rb", "family": "dipole layers between amorphous silica and largely crystalline hafnia", "design": {"dopant": "Rb", "codopant": "La", "share": 75}, "added_cations_1e14_per_cm2": {"La": 5.44, "Rb": 1.81}, "method": "Learned potentials made this structure. NEP89 quenched the two films, and PET-MAD relaxed them, and then, with every mass set to 25 u, melted the middle of the stack at 5000 K, held it at 3200 K for 4.5 ps, cooled it to 1400 K in 9 ps and then to 100 K, and relaxed it. r²SCAN at 500 eV (PAW, Γ point, dipole correction) then relaxed it for up to 12 steps, towards 0.12 eV/Å. Atoms tagged 0 stayed where the potentials put them, and those tagged 2 moved as one body. The undoped stacks' and crystalline oxides' values were calculated beforehand in the DFT code, with the same PAW files. A threshold shift is the vacuum step of a blank, which is the same stack with a layer of HfO₂, less this stack's.", "check_against_measurements": "This method missed its check: for six elements, differences between mean shifts were 0.32 V off, where 0.25 was allowed and predicting no change gives 0.44. That supports a large change's direction, and not its size. The other quantities are unchecked. No measured shift was compared for Rb.", "limits": "There is no silicon channel, gate metal or fixed charge, and the layer was put at the interface by hand. The potentials have no explicit long-range electrostatics. PET-MAD's energies favour large dipoles more than r²SCAN's do, so it probably exaggerates differences between layers. The slab's free faces can set its gap. The melt's height is fixed by an assumed volume for each oxide, which the added thickness mostly repeats.", "note": "This is one small glass. Its step scatters from glass to glass by 0.6 to 1.2 V, depending on the layer, so only the mean of many is a prediction. A state's shares are as the DFT code divides it among the atoms, and another division would give other shares.", "zero_of_the_shifts": "The blank only adds HfO₂ to HfO₂, which should shift nothing, yet its vacuum step lies 0.26 ± 0.05 V from that of the stack with no layer, for an unknown cause. So the zero of these shifts is unsure by about that much, and those from the blank were mostly more negative than the measured ones.", "threshold_shift_of_all_cells_V": {"mean": -1.153, "standard_error": 0.085, "cells": 126, "mean_from_the_stack_with_no_layer": -0.885}, "r2SCAN": {"vacuum_step_hafnia_less_silica_eV": 1.231, "slab_gap_eV": 2.873, "highest_filled_state_shares": {"O": 0.95, "Si": 0.0, "Hf": 0.05, "La": 0.0, "Rb": 0.0}, "lowest_empty_state_shares": {"O": 0.56, "Si": 0.22, "Hf": 0.0, "La": 0.22, "Rb": 0.01}, "threshold_shift_V": -2.521, "largest_force_left_eV_per_angstrom": 0.327, "dopants": {"La": {"effective_coordination_number": 5.15, "oxygen_bond_angstrom": 2.399, "share_of_its_oxygens_on_Si": 0.42, "share_of_its_oxygens_on_Hf": 0.5}, "Rb": {"effective_coordination_number": 5.13, "oxygen_bond_angstrom": 2.984, "share_of_its_oxygens_on_Si": 0.25, "share_of_its_oxygens_on_Hf": 0.58}}, "Si_O_Si_bridges": 45, "oxygens_on_one_Si": 6, "O_O_bonds": 0}, "structure_from_the_learned_potentials": {"cell_angstrom": [10.5, 10.5, 30.0], "elements": "O Si O Si O O O Si Si Si Si O O O O O O O Si O O O O O O O O Si Si O O O Si Si Si Si O O O O O Si O Si Si O O Si O O O Si Si Si O O Si O O O O O O O O O O Si Si O O Si O O O Hf Hf O O O O Hf Hf O O Hf O O O Hf Hf O Hf O O O O O O Hf Hf Hf O Hf Hf O O O O O O O O O Hf Hf Hf O O O O Hf Hf O O O Hf O O Hf O Hf Hf O Hf O O O O Hf O O O O La O O O La Rb Rb O O O O La O La La O La O", "tags": "000111001000100001110011001000101100001100001110000111111100111110111110122111221122221221111121112222111211111111122221222222111121212122122222111111111111111111", "positions_angstrom": [[5.39, 8.342, 6.072], [2.246, 3.444, 6.156], [2.34, 6.485, 8.14], [1.943, 8.878, 11.918], [9.193, 5.265, 10.957], [5.754, 7.544, 12.761], [1.194, 2.421, 5.438], [0.856, 8.887, 6.654], [7.843, 4.658, 10.317], [4.861, 2.137, 6.77], [2.404, 6.354, 6.511], [0.125, 1.775, 7.764], [9.628, 9.322, 10.773], [1.341, 10.381, 6.217], [5.27, 7.155, 8.388], [6.27, 3.005, 6.782], [5.158, 4.375, 8.631], [3.23, 3.7, 10.213], [1.004, 1.432, 11.485], [6.761, 5.71, 11.078], [3.773, 2.955, 5.864], [7.704, 4.504, 8.666], [8.444, 7.586, 12.332], [3.759, 4.733, 12.46], [3.962, 6.274, 6.142], [1.108, 8.76, 8.252], [2.296, 8.051, 10.48], [6.443, 4.4, 7.635], [5.823, 9.786, 6.686], [7.312, 9.922, 6.097], [7.747, 0.502, 10.485], [1.628, 7.661, 5.916], [7.156, 6.658, 12.562], [5.542, 1.431, 12.353], [0.986, 2.712, 8.744], [5.941, 8.342, 9.243], [6.418, 5.698, 6.643], [5.719, 9.681, 8.314], [1.643, 10.48, 11.834], [0.603, 8.215, 12.544], [4.353, 1.982, 8.322], [0.433, 1.247, 6.26], [5.031, 0.62, 6.212], [8.786, 10.09, 6.65], [9.532, 8.814, 12.378], [5.301, 10.319, 12.276], [3.318, 8.545, 12.707], [1.553, 7.498, 9.154], [9.752, 8.802, 6.387], [9.444, 0.815, 5.798], [1.853, 4.984, 5.821], [2.591, 3.925, 11.751], [0.17, 5.188, 10.363], [4.891, 8.972, 13.133], [9.886, 1.658, 11.719], [1.863, 2.573, 12.34], [8.261, 1.709, 11.424], [5.237, 2.21, 10.847], [0.121, 3.906, 9.391], [8.699, 10.322, 8.265], [7.532, 8.363, 9.563], [7.206, 1.657, 12.694], [4.776, 2.098, 13.57], [0.309, 6.606, 9.619], [1.41, 1.715, 9.945], [2.088, 3.343, 7.755], [1.386, 5.014, 11.422], [8.436, 9.726, 9.745], [4.554, 2.988, 9.564], [7.853, 3.122, 10.765], [4.963, 9.233, 14.69], [5.295, 6.881, 6.786], [6.09, 6.115, 18.875], [7.788, 0.492, 24.558], [7.46, 9.242, 22.744], [2.128, 7.591, 19.11], [7.465, 0.422, 18.909], [0.868, 7.583, 20.871], [10.229, 0.497, 24.507], [4.931, 9.249, 22.548], [8.682, 6.058, 18.597], [1.846, 3.919, 19.168], [1.097, 3.992, 23.033], [2.537, 3.991, 24.559], [4.978, 7.497, 24.506], [8.934, 5.743, 24.133], [5.741, 3.964, 20.781], [7.788, 3.992, 24.562], [2.21, 2.242, 22.745], [9.815, 2.226, 20.315], [7.498, 7.553, 19.279], [8.834, 4.012, 20.319], [4.908, 5.84, 20.398], [6.172, 0.402, 20.854], [2.538, 0.492, 24.559], [0.872, 0.461, 20.868], [5.355, 4.774, 16.768], [0.942, 9.284, 18.863], [7.46, 2.244, 22.746], [3.682, 5.742, 24.134], [3.683, 9.241, 24.133], [6.347, 3.994, 23.034], [0.768, 2.157, 18.891], [9.893, 5.755, 20.348], [10.035, 9.274, 20.406], [2.21, 9.242, 22.745], [0.829, 4.003, 20.913], [6.136, 7.55, 20.943], [8.821, 0.466, 20.572], [3.32, 4.488, 15.103], [3.625, 0.415, 20.68], [3.494, 5.182, 19.083], [8.693, 9.164, 18.758], [1.907, 4.034, 17.161], [4.922, 2.058, 20.434], [1.096, 0.493, 23.034], [8.934, 2.243, 24.135], [10.229, 3.998, 24.503], [10.183, 2.25, 22.549], [8.614, 2.032, 18.561], [7.788, 7.492, 24.558], [1.098, 7.493, 23.031], [8.933, 9.242, 24.134], [2.538, 7.491, 24.557], [10.182, 9.252, 22.547], [10.181, 5.751, 22.548], [4.757, 9.22, 20.424], [0.897, 5.842, 18.98], [8.831, 7.505, 20.77], [3.461, 5.34, 16.889], [2.21, 5.741, 22.744], [2.212, 0.572, 19.184], [6.347, 7.493, 23.033], [3.452, 9.32, 18.8], [6.347, 0.492, 23.032], [7.51, 3.264, 15.826], [7.46, 5.742, 22.747], [10.229, 7.498, 24.504], [3.603, 7.458, 20.502], [3.683, 2.242, 24.135], [4.932, 2.248, 22.55], [4.978, 3.997, 24.506], [4.978, 0.494, 24.505], [4.931, 5.751, 22.549], [4.292, 6.313, 10.832], [7.122, 0.188, 16.845], [7.302, 5.601, 13.712], [2.838, 0.797, 17.138], [7.168, 3.972, 18.214], [0.278, 9.173, 16.198], [9.807, 4.958, 15.834], [2.734, 7.181, 17.175], [5.906, 1.851, 18.715], [3.235, 2.504, 19.473], [5.038, 8.344, 10.519], [4.832, 9.947, 16.882], [6.069, 9.148, 18.835], [8.371, 1.271, 15.23], [5.648, 4.126, 14.592], [9.201, 9.846, 13.521], [2.151, 2.359, 15.539], [0.032, 1.919, 15.34]]}, "structure_after_r2SCAN": {"cell_angstrom": [10.5, 10.5, 30.0], "elements": "O Si O Si O O O Si Si Si Si O O O O O O O Si O O O O O O O O Si Si O O O Si Si Si Si O O O O O Si O Si Si O O Si O O O Si Si Si O O Si O O O O O O O O O O Si Si O O Si O O O Hf Hf O O O O Hf Hf O O Hf O O O Hf Hf O Hf O O O O O O Hf Hf Hf O Hf Hf O O O O O O O O O Hf Hf Hf O O O O Hf Hf O O O Hf O O Hf O Hf Hf O Hf O O O O Hf O O O O La O O O La Rb Rb O O O O La O La La O La O", "tags": "000111001000100001110011001000101100001100001110000111111100111110111110122111221122221221111121112222111211111111122221222222111121212122122222111111111111111111", "positions_angstrom": [[5.39, 8.342, 6.072], [2.246, 3.444, 6.156], [2.34, 6.485, 8.14], [1.973, 8.846, 11.888], [9.196, 5.254, 10.956], [5.814, 7.499, 12.723], [1.194, 2.421, 5.438], [0.856, 8.887, 6.654], [7.864, 4.614, 10.319], [4.861, 2.137, 6.77], [2.404, 6.354, 6.511], [0.125, 1.775, 7.764], [9.697, 9.204, 10.682], [1.341, 10.381, 6.217], [5.27, 7.155, 8.388], [6.27, 3.005, 6.782], [5.158, 4.375, 8.631], [3.243, 3.697, 10.2], [1.051, 1.401, 11.484], [6.781, 5.652, 11.069], [3.773, 2.955, 5.864], [7.704, 4.504, 8.666], [8.476, 7.536, 12.302], [3.699, 4.769, 12.441], [3.962, 6.274, 6.142], [1.108, 8.76, 8.252], [2.316, 8.028, 10.458], [6.443, 4.4, 7.635], [5.823, 9.786, 6.686], [7.312, 9.922, 6.097], [7.826, 0.442, 10.502], [1.628, 7.661, 5.916], [7.2, 6.59, 12.558], [5.592, 1.334, 12.234], [0.986, 2.712, 8.744], [5.941, 8.342, 9.243], [6.418, 5.698, 6.643], [5.719, 9.681, 8.314], [1.7, 10.438, 11.746], [0.641, 8.173, 12.525], [4.353, 1.982, 8.322], [0.433, 1.247, 6.26], [5.031, 0.62, 6.212], [8.786, 10.09, 6.65], [9.567, 8.756, 12.309], [5.395, 10.23, 12.114], [3.352, 8.499, 12.662], [1.553, 7.498, 9.154], [9.752, 8.802, 6.387], [9.444, 0.815, 5.798], [1.853, 4.984, 5.821], [2.586, 3.908, 11.734], [0.167, 5.184, 10.364], [4.954, 8.931, 13.025], [9.945, 1.642, 11.719], [1.918, 2.538, 12.312], [8.325, 1.664, 11.431], [5.281, 2.189, 10.778], [0.121, 3.906, 9.391], [8.699, 10.322, 8.265], [7.533, 8.347, 9.532], [7.207, 1.652, 12.627], [4.796, 1.924, 13.455], [0.316, 6.595, 9.61], [1.425, 1.71, 9.928], [2.088, 3.343, 7.755], [1.362, 4.98, 11.426], [8.477, 9.677, 9.733], [4.562, 2.995, 9.554], [7.943, 3.067, 10.717], [4.953, 9.255, 14.563], [5.295, 6.881, 6.786], [6.567, 5.439, 18.629], [8.363, -0.274, 24.369], [8.035, 8.476, 22.555], [2.707, 6.836, 18.954], [8.063, -0.357, 18.817], [1.44, 6.803, 20.669], [10.804, -0.269, 24.318], [5.506, 8.482, 22.359], [9.198, 5.279, 18.454], [2.391, 3.167, 18.971], [1.672, 3.226, 22.844], [3.112, 3.225, 24.371], [5.553, 6.731, 24.317], [9.508, 4.976, 23.944], [6.325, 3.214, 20.522], [8.363, 3.226, 24.373], [2.785, 1.476, 22.556], [10.417, 1.467, 20.159], [8.048, 6.804, 19.124], [9.402, 3.236, 20.159], [5.463, 5.103, 20.218], [6.758, -0.345, 20.685], [3.113, -0.275, 24.37], [1.441, -0.283, 20.676], [5.916, 3.748, 16.748], [1.52, 8.536, 18.662], [8.035, 1.477, 22.557], [4.257, 4.975, 23.945], [4.258, 8.474, 23.944], [6.922, 3.228, 22.846], [1.324, 1.417, 18.687], [10.458, 4.993, 20.191], [10.621, 8.507, 20.223], [2.785, 8.476, 22.556], [1.389, 3.249, 20.722], [6.712, 6.778, 20.757], [9.41, -0.282, 20.418], [4.045, 4.069, 14.962], [4.202, -0.331, 20.497], [3.966, 4.52, 18.992], [9.254, 8.404, 18.631], [2.564, 3.331, 16.955], [5.486, 1.306, 20.251], [1.671, -0.274, 22.845], [9.509, 1.477, 23.946], [10.804, 3.231, 24.314], [10.758, 1.483, 22.36], [9.191, 1.256, 18.352], [8.363, 6.726, 24.37], [1.672, 6.726, 22.842], [9.508, 8.476, 23.945], [3.112, 6.725, 24.368], [10.756, 8.485, 22.359], [10.756, 4.985, 22.359], [5.322, 8.474, 20.25], [1.393, 5.078, 18.753], [9.403, 6.74, 20.601], [4.098, 4.642, 16.795], [2.785, 4.975, 22.556], [2.784, -0.17, 19.018], [6.922, 6.726, 22.844], [4.02, 8.584, 18.612], [6.922, -0.274, 22.844], [8.349, 2.794, 15.715], [8.035, 4.975, 22.558], [10.804, 6.731, 24.315], [4.179, 6.742, 20.344], [4.258, 1.475, 23.946], [5.507, 1.482, 22.362], [5.553, 3.23, 24.317], [5.553, -0.272, 24.316], [5.506, 4.985, 22.361], [4.346, 6.264, 10.91], [7.796, -0.542, 16.708], [7.364, 5.51, 13.672], [3.469, 0.203, 17.051], [7.779, 3.244, 18.154], [1.873, 8.554, 15.707], [10.679, 4.825, 16.175], [3.266, 6.442, 17.007], [6.401, 0.958, 18.498], [3.785, 1.815, 19.383], [5.026, 8.329, 10.503], [5.503, 9.53, 16.841], [6.662, 8.412, 18.683], [9.311, 0.732, 15.503], [6.409, 3.556, 14.59], [9.197, 9.887, 13.324], [3.003, 1.734, 15.27], [1.02, 0.934, 14.98]]}, "run_times": ["melt and quench of 2 cells with the learned potential PET-MAD, 64 runs (162 atoms): 1,971 to 5,144 s each on 4 vCPUs (AMD EPYC, Intel Xeon).", "r²SCAN relaxation, 126 runs (162 atoms): 99 to 1,410 s each on 16 vCPUs (AMD EPYC, Intel Xeon).", "HSE06 single point, 4 runs (162 atoms): 381 to 1,614 s each on 16 vCPUs (AMD EPYC, Intel Xeon)."]}